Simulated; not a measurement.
{"formula": "Sn2TaNbS4", "space_group": "P-6m2", "property": "Mössbauer parameters", "of": {"nucleus": "119Sn"}, "method": {"name": "r²SCAN", "program": "dft", "known_error": "In our tests its isomer shifts missed 27 measured ones by 0.12 mm/s on average, and its splittings were typically a quarter off, and too large for tin(II)."}, "notes": ["The parameters are for atoms at rest. Velocities are for the γ ray of 23.87 keV. The splitting has the sign of eQVzz, for the excited level's tabulated quadrupole moment Q of −132 mb (Stone, IAEA, INDC(NDS)-0833, 2021).", "The isomer shift is against CaSnO₃ or SnO₂, from the density at the nucleus by a straight line that is fitted to the measured shifts of 27 sites. How well it ranks similar crystals hasn't been tested.", "Spin–orbit coupling is left out, which can move the gradients at and beside Sn and Ta. In our tests it moved some heavy elements' by next to nothing, and Bi's in Bi₂Se₃ by over half."], "values": {"sites": {"Sn": {"isomer_shift_mm_per_s": 3.08, "quadrupole_splitting_mm_per_s": -1.24, "Vzz_1e21_V_per_m2": 15.0, "asymmetry": 0, "Vzz_axis": "along c (towards a neighbouring S)"}}}, "structure": {"cell": {"a": 3.337, "c": 17.469}, "sites": [["Sn", "2g", 0, 0, 0.2515], ["Ta", "1c", "1/3", "2/3", 0], ["Nb", "1f", "2/3", "1/3", 0.5], ["S", "2g", 0, 0, 0.0885], ["S", "2g", 0, 0, 0.4111]], "relaxed_in": "r²SCAN", "starting_structure": "a calculated one from the Open Quantum Materials Database"}, "ground_state": {"method": "r²SCAN", "program": "dft", "energy_above_hull_meV_per_atom": 1, "magnetic_order": "none"}, "notes_on_the_results": {"notes": ["By Löwdin's projections, Sn's valence shell holds 1.71 s and 2.09 p electrons, of which the p orbital along the axis of Vzz holds 0.56 electrons, and the two across it 0.77 each on average. These counts move charge from anions to cations, so they compare only between sites with like neighbours, and to about 0.03 electron. In our tests such counts followed large changes of a gradient, but not always those of about 10%. In a few test crystals an s electron was worth about +3.6 mm/s of shift, and a p electron −0.4."]}, "run_times": {"this_property": ["r²SCAN single point with electric field gradients (8 atoms, 2,880 k-points): 12 s on 16 vCPUs (AMD EPYC).", "r²SCAN single point with electric field gradients (8 atoms, 1,444 k-points): 25 s on 4 vCPUs (AMD EPYC).", "r²SCAN single point (8 atoms, 675 k-points): 17 s on 4 vCPUs (AMD EPYC).", "Together these used 6.0 vCPU-minutes."]}}